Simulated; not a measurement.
{"material": "amorphous SiO₂/largely crystalline HfO₂ with an oxide layer of 50% Ba and 50% Y, at 3.6×10¹⁴ cations/cm²", "family": "thinner and thicker dipole layers between amorphous silica and largely crystalline hafnia", "design": {"dopant": "Y", "codopant": "Ba", "share": 50, "cations": 4}, "added_cations_1e14_per_cm2": {"Ba": 1.81, "Y": 1.81}, "method": "Learned potentials made this structure. NEP89 quenched the two films, and PET-MAD relaxed them, and then, with every mass set to 25 u, melted the middle of the stack at 5000 K, held it at 3200 K for 4.5 ps, cooled it to 1400 K in 9 ps and then to 100 K, and relaxed it. r²SCAN at 500 eV (PAW, Γ point, dipole correction) then relaxed it for up to 12 steps, towards 0.12 eV/Å. Atoms tagged 0 stayed where the potentials put them, and those tagged 2 moved as one body. The undoped stacks' and crystalline oxides' values were calculated beforehand in the DFT code, with the same PAW files. A threshold shift is the vacuum step of a blank, which is the same stack with a layer of HfO₂, less this stack's. The blank's layer has as many cations as this one. What HSE06 adds to the blank is taken from a blank with eight. No cell was tested for whether bonds still join the silica to the hafnia.", "check_against_measurements": "At this dose the method failed its check. With La, Al and Y, mean shifts from the blank were 0.165 V off, where predicting no shift gives 0.166, though the three came out in the measured order. From the stack with no layer, which wasn't the check's zero, they were 0.05 V off. The measured values were interpolated or scaled from other doses, and the other elements and quantities are unchecked at this one. No measured shift was compared for Ba. Measured with Y alone, in other stacks: −0.14 V for 0.1 nm of its oxide, and −0.22 V for 0.7 nm (Zheng et al., IEEE Transactions on Electron Devices, 2022).", "limits": "There is no silicon channel, gate metal or fixed charge, and the layer was put at the interface by hand. The potentials have no explicit long-range electrostatics. PET-MAD's energies favour large dipoles more than r²SCAN's do, so it probably exaggerates differences between layers. The slab's free faces can set its gap. The melt's height is fixed by an assumed volume for each oxide, which the added thickness mostly repeats.", "note": "This is one small glass. Its step scatters from glass to glass by 0.6 to 1.2 V, depending on the layer, so only the mean of many is a prediction. A state's shares are as the DFT code divides it among the atoms, and another division would give other shares.", "zero_of_the_shifts": "The blank only adds HfO₂ to HfO₂, which should shift nothing, yet its vacuum step lies 0.21 ± 0.05 V from that of the stack with no layer, for an unknown cause. So the zero of these shifts is unsure by about that much, and those from the blank were mostly more negative than the measured ones.", "threshold_shift_of_all_cells_V": {"mean": -0.535, "standard_error": 0.074, "cells": 128, "mean_from_the_stack_with_no_layer": -0.322}, "r2SCAN": {"vacuum_step_hafnia_less_silica_eV": -0.824, "slab_gap_eV": 4.19, "highest_filled_state_shares": {"Si": 0.0, "O": 0.95, "Hf": 0.05, "Ba": 0.0, "Y": 0.0}, "lowest_empty_state_shares": {"Si": 0.02, "O": 0.53, "Hf": 0.35, "Ba": 0.09, "Y": 0.02}, "threshold_shift_V": -1.112, "largest_force_left_eV_per_angstrom": 0.1, "dopants": {"Ba": {"effective_coordination_number": 4.82, "oxygen_bond_angstrom": 2.72, "share_of_its_oxygens_on_Si": 0.6, "share_of_its_oxygens_on_Hf": 0.4}, "Y": {"effective_coordination_number": 4.72, "oxygen_bond_angstrom": 2.253, "share_of_its_oxygens_on_Si": 0.4, "share_of_its_oxygens_on_Hf": 0.6}}, "Si_O_Si_bridges": 45, "oxygens_on_one_Si": 6, "O_O_bonds": 0}, "structure_from_the_learned_potentials": {"cell_angstrom": [10.5, 10.5, 28.0], "elements": "Si O O O O Si Si O O O Si O Si O O Si Si O Si Si O O O O O O O Si O O Si O O O O O O O Si O Si Si O O Si O Si O O O O Si O O O O Si O O O Si O O Si O O Si O O Si Si Si O Hf Hf O O O O O O O O Hf O Hf O O O O O Hf O Hf O Hf O O O O O Hf Hf O O Hf Hf O O O O O Hf Hf O O O O Hf Hf O O O O Hf Hf O O O O Hf Hf O O Hf Hf O Hf Hf O O O Hf O Ba Ba O O O O Y O Y", "tags": "000001011011011100101010101100101100001101100101011011011110000110100100221222121111112221212121122121112212111222111122122112111222222112212211111111111", "positions_angstrom": [[2.89, 8.423, 5.866], [7.888, 6.806, 6.215], [8.286, 2.009, 7.193], [9.665, 8.575, 5.718], [4.387, 8.602, 5.291], [9.103, 2.91, 11.584], [6.776, 9.222, 8.748], [4.218, 3.637, 9.617], [2.443, 4.419, 14.041], [8.072, 8.752, 7.884], [0.533, 9.507, 12.233], [8.458, 3.96, 10.492], [1.938, 3.24, 6.933], [7.079, 10.499, 9.689], [6.941, 5.007, 13.735], [9.01, 5.411, 10.016], [1.843, 8.073, 8.408], [3.144, 2.26, 6.454], [9.689, 6.692, 11.923], [1.388, 6.0, 6.408], [5.839, 2.048, 10.685], [4.971, 0.527, 5.701], [0.082, 9.992, 13.69], [1.742, 9.541, 5.509], [8.278, 1.496, 11.49], [8.966, 5.626, 8.403], [10.458, 5.697, 10.804], [6.01, 5.737, 12.712], [0.643, 9.047, 7.866], [0.4, 2.81, 6.629], [0.619, 1.359, 10.124], [2.182, 4.626, 6.17], [4.299, 8.139, 11.173], [6.201, 0.056, 12.32], [7.006, 9.18, 5.456], [5.868, 2.868, 6.146], [1.496, 6.551, 7.94], [10.315, 5.756, 6.111], [2.743, 7.91, 11.419], [6.398, 8.032, 9.76], [8.16, 8.385, 6.29], [6.86, 0.822, 11.091], [10.176, 8.232, 11.777], [10.125, 0.452, 6.239], [8.85, 5.644, 6.779], [2.264, 1.685, 10.179], [0.329, 9.528, 6.328], [2.026, 8.104, 9.986], [4.987, 1.571, 8.205], [0.071, 2.606, 10.953], [2.432, 6.508, 12.151], [9.874, 1.693, 7.21], [2.153, 9.113, 12.375], [8.303, 6.564, 10.981], [2.157, 7.042, 5.431], [5.753, 5.782, 11.057], [5.757, 7.425, 11.075], [2.526, 4.001, 11.393], [9.578, 6.334, 13.46], [5.635, 9.435, 7.621], [4.702, 1.822, 6.612], [6.578, 3.609, 8.507], [3.113, 8.473, 7.483], [2.879, 5.021, 12.629], [0.438, 0.018, 10.981], [1.97, 3.516, 8.518], [2.692, 3.273, 9.939], [10.328, 1.296, 8.695], [8.047, 4.34, 6.315], [5.47, 2.715, 9.262], [7.188, 3.207, 7.037], [5.518, 9.542, 6.008], [3.426, 2.203, 20.881], [10.425, 0.733, 22.274], [3.259, 4.854, 18.619], [6.921, 2.202, 20.886], [5.17, 4.69, 22.651], [5.176, 7.131, 22.702], [5.392, 9.02, 18.895], [5.177, 9.94, 22.647], [4.918, 2.556, 14.738], [5.802, 4.113, 16.665], [2.275, 1.214, 15.339], [3.473, 9.889, 18.477], [4.503, 5.11, 13.07], [0.077, 4.805, 18.434], [10.422, 4.731, 20.694], [10.42, 7.454, 20.889], [10.431, 9.982, 20.69], [1.954, 0.697, 18.166], [1.678, 9.937, 22.645], [5.258, 7.516, 17.053], [3.423, 4.731, 20.696], [6.028, 2.084, 16.346], [10.423, 2.205, 20.888], [6.669, 4.478, 18.515], [1.679, 8.89, 19.096], [3.424, 7.452, 20.891], [8.671, 4.69, 22.65], [8.802, 8.629, 19.014], [6.928, 7.45, 20.883], [4.263, 4.487, 15.233], [8.593, 7.521, 17.338], [7.1, 6.379, 18.085], [1.678, 1.878, 22.698], [3.426, 0.732, 22.272], [8.915, 2.127, 17.375], [8.67, 7.135, 22.709], [1.624, 5.982, 18.503], [9.277, 3.385, 13.071], [7.086, 8.108, 16.168], [3.43, 9.977, 20.691], [6.924, 5.984, 22.278], [8.672, 3.32, 21.176], [8.738, 3.778, 18.891], [4.593, 6.239, 18.387], [4.653, 6.381, 15.57], [9.544, 5.825, 16.93], [6.923, 0.735, 22.277], [8.673, 8.57, 21.174], [8.823, 0.717, 18.861], [1.671, 4.687, 22.65], [8.678, 9.943, 22.642], [4.977, 3.659, 19.167], [1.725, 2.257, 16.946], [1.673, 8.568, 21.174], [7.27, 0.37, 16.635], [3.069, 3.85, 16.772], [0.03, 3.405, 16.873], [5.171, 1.883, 22.704], [5.173, 3.322, 21.176], [5.177, 8.568, 21.175], [1.667, 7.129, 22.704], [6.924, 9.98, 20.693], [10.419, 5.983, 22.279], [6.752, 0.217, 18.612], [6.945, 2.307, 18.205], [1.674, 3.32, 21.174], [3.421, 5.982, 22.281], [4.897, 0.867, 17.801], [8.672, 1.883, 22.703], [6.925, 4.728, 20.695], [10.469, 9.946, 18.534], [10.441, 0.836, 16.781], [3.743, 1.325, 12.932], [7.761, 9.455, 14.105], [1.614, 3.396, 18.977], [3.621, 8.815, 16.822], [7.932, 2.767, 15.756], [6.252, 7.423, 12.682], [8.856, 4.625, 14.695], [10.258, 8.76, 16.845], [1.192, 9.877, 15.564]]}, "structure_after_r2SCAN": {"cell_angstrom": [10.5, 10.5, 28.0], "elements": "Si O O O O Si Si O O O Si O Si O O Si Si O Si Si O O O O O O O Si O O Si O O O O O O O Si O Si Si O O Si O Si O O O O Si O O O O Si O O O Si O O Si O O Si O O Si Si Si O Hf Hf O O O O O O O O Hf O Hf O O O O O Hf O Hf O Hf O O O O O Hf Hf O O Hf Hf O O O O O Hf Hf O O O O Hf Hf O O O O Hf Hf O O O O Hf Hf O O Hf Hf O Hf Hf O O O Hf O Ba Ba O O O O Y O Y", "tags": "000001011011011100101010101100101100001101100101011011011110000110100100221222121111112221212121122121112212111222111122122112111222222112212211111111111", "positions_angstrom": [[2.89, 8.423, 5.866], [7.888, 6.806, 6.215], [8.286, 2.009, 7.193], [9.665, 8.575, 5.718], [4.387, 8.602, 5.291], [9.119, 2.84, 11.551], [6.776, 9.222, 8.748], [4.212, 3.582, 9.667], [2.141, 4.462, 13.873], [8.072, 8.752, 7.884], [0.364, 9.427, 12.154], [8.492, 3.824, 10.385], [1.938, 3.24, 6.933], [7.14, 10.526, 9.623], [6.773, 4.825, 13.426], [8.96, 5.327, 10.0], [1.843, 8.073, 8.408], [3.144, 2.26, 6.454], [9.497, 6.669, 11.89], [1.388, 6.0, 6.408], [5.882, 2.03, 10.668], [4.971, 0.527, 5.701], [-0.141, 9.894, 13.582], [1.742, 9.541, 5.509], [8.278, 1.431, 11.536], [8.966, 5.626, 8.403], [10.351, 5.662, 10.853], [5.789, 5.642, 12.534], [0.643, 9.047, 7.866], [0.4, 2.81, 6.629], [0.626, 1.296, 10.104], [2.182, 4.626, 6.17], [4.188, 8.271, 11.189], [6.157, -0.061, 12.188], [7.006, 9.18, 5.456], [5.868, 2.868, 6.146], [1.496, 6.551, 7.94], [10.315, 5.756, 6.111], [2.648, 7.918, 11.406], [6.339, 8.103, 9.8], [8.16, 8.385, 6.29], [6.875, 0.784, 11.05], [9.987, 8.197, 11.618], [10.125, 0.452, 6.239], [8.85, 5.644, 6.779], [2.274, 1.606, 10.114], [0.329, 9.528, 6.328], [1.961, 8.15, 9.976], [4.987, 1.571, 8.205], [0.097, 2.506, 10.977], [2.333, 6.49, 12.028], [9.874, 1.693, 7.21], [1.973, 9.024, 12.413], [8.145, 6.429, 10.926], [2.157, 7.042, 5.431], [5.501, 5.843, 10.894], [5.605, 7.47, 11.053], [2.326, 3.981, 11.257], [9.321, 6.417, 13.44], [5.635, 9.435, 7.621], [4.702, 1.822, 6.612], [6.578, 3.609, 8.507], [3.113, 8.473, 7.483], [2.671, 4.979, 12.474], [0.426, -0.064, 10.906], [1.97, 3.516, 8.518], [2.68, 3.208, 9.906], [10.328, 1.296, 8.695], [8.047, 4.34, 6.315], [5.482, 2.705, 9.268], [7.188, 3.207, 7.037], [5.518, 9.542, 6.008], [3.01, 2.101, 20.504], [10.009, 0.63, 21.898], [2.852, 4.742, 18.261], [6.505, 2.1, 20.509], [4.754, 4.588, 22.274], [4.76, 7.029, 22.325], [4.985, 8.881, 18.523], [4.761, 9.837, 22.271], [4.568, 2.434, 14.419], [5.487, 3.99, 16.318], [1.952, 1.057, 14.989], [3.104, 9.792, 18.131], [4.302, 4.942, 12.848], [-0.314, 4.676, 18.086], [10.006, 4.628, 20.317], [10.004, 7.352, 20.512], [10.014, 9.879, 20.313], [1.669, 0.613, 17.741], [1.262, 9.834, 22.268], [4.864, 7.42, 16.696], [3.006, 4.629, 20.319], [5.699, 1.95, 15.994], [10.007, 2.103, 20.511], [6.308, 4.336, 18.165], [1.265, 8.819, 18.696], [3.007, 7.349, 20.515], [8.255, 4.588, 22.273], [8.331, 8.565, 18.642], [6.511, 7.347, 20.506], [3.958, 4.37, 14.965], [8.168, 7.412, 17.008], [6.645, 6.264, 17.708], [1.261, 1.776, 22.321], [3.01, 0.63, 21.896], [8.556, 2.0, 17.018], [8.253, 7.032, 22.332], [1.21, 5.861, 18.13], [9.314, 3.408, 12.994], [6.689, 8.054, 15.871], [3.013, 9.874, 20.314], [6.508, 5.882, 21.901], [8.256, 3.218, 20.8], [8.349, 3.656, 18.536], [4.112, 6.168, 17.991], [4.347, 6.293, 15.194], [9.116, 5.711, 16.637], [6.506, 0.632, 21.9], [8.257, 8.468, 20.797], [8.438, 0.626, 18.538], [1.255, 4.584, 22.273], [8.261, 9.841, 22.265], [4.59, 3.562, 18.785], [1.346, 2.148, 16.528], [1.256, 8.465, 20.797], [6.999, 0.274, 16.279], [2.729, 3.697, 16.453], [-0.361, 3.323, 16.459], [4.755, 1.781, 22.327], [4.756, 3.22, 20.799], [4.76, 8.466, 20.798], [1.251, 7.026, 22.327], [6.508, 9.878, 20.316], [10.002, 5.88, 21.903], [6.409, 0.068, 18.244], [6.574, 2.174, 17.855], [1.258, 3.218, 20.797], [3.004, 5.88, 21.904], [4.578, 0.704, 17.413], [8.255, 1.78, 22.326], [6.508, 4.625, 20.318], [10.038, 9.835, 18.162], [10.103, 0.722, 16.498], [3.617, 0.977, 12.692], [7.731, 9.414, 13.988], [1.193, 3.272, 18.6], [3.164, 8.749, 16.415], [7.586, 2.656, 15.414], [6.074, 7.32, 12.641], [8.624, 4.567, 14.564], [9.818, 8.65, 16.477], [1.091, 9.631, 15.397]]}, "run_times": ["melt and quench of 2 cells with the learned potential PET-MAD, 64 runs (153 atoms): 1,870 to 5,090 s each on 4 vCPUs (AMD EPYC, Intel Xeon).", "r²SCAN relaxation, 128 runs (153 atoms): 103 to 1,250 s each on 16 vCPUs (AMD EPYC, Intel Xeon).", "HSE06 single point, 4 runs (153 atoms): 381 to 768 s each on 16 vCPUs (AMD EPYC, Intel Xeon)."]}